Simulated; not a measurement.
{"formula": "GdRhI", "space_group": "P-3m1", "property": "relaxed structure and formation energy", "method": {"name": "r²SCAN+rVV10", "program": "dft", "known_error": "On layered crystals in our tests, it missed measured formation enthalpies by 0.08 eV per atom and volumes by 1.9% on average. Its competing phases and elements may have used any of our builds. Put on one zero, their energies agreed within 0.13 meV per atom in nine of ten, but about one magnetic run in fifty ended in another state."}, "notes": ["A learned potential took the relaxation's first steps, and DFT finished it. No distortion of lower symmetry was looked for, except any that an order of spins or orbitals brings, so the crystal may be unstable against one.", "The values with spin–orbit coupling rest on a further run, with no atom moved and the spins started along c. All the others leave it out.", "The hull is built from a list of measured and predicted phases of these elements, in the same method. Most of those were relaxed by a learned potential and then loosely by DFT, which in a few left the potential's cell as it was.", "In our tests the cohesive energies of 22 transition metals missed by 0.4 eV per atom on average, and a compound carries its elements' errors in proportion.", "Our list of phases has no other structure of this formula, so none was compared.", "Without a U, r²SCAN+rVV10 can turn an insulating oxide or halide with moments into a metal."], "caution": "Some of these results are doubtful; see the notes after them.", "values": {"formation_energy_eV_per_atom": -1.124, "energy_above_hull_meV_per_atom": 10, "cohesive_energy_eV_per_atom": 4.98, "band_gap_eV": 0.0, "states_at_fermi_level_per_eV_per_atom": 0.11, "unenhanced_sommerfeld_coefficient_mJ_per_K2_per_mol_of_atoms": 0.26, "density_g_per_cm3": 7.35, "volume_Å3_per_atom": 29.14, "magnetic_order": "antiferromagnetic", "kind_of_order_is_decided_in_this_method": false, "net_moment_μB_per_formula_unit": 0.0, "formation_energy_with_spin_orbit_eV_per_atom": -1.116, "band_gap_with_spin_orbit_eV": 0.0, "states_at_fermi_level_with_spin_orbit_per_eV_per_atom": 0.11, "dimensions_of_bonding": 2, "is_polar": false, "nearest_neighbours_Å": {"Rh–Rh": 2.47, "Gd–Rh": 3.02, "Gd–I": 3.21}, "neighbours": {"Gd": "6 Rh (3 at 3.02 and 3 at 3.07 Å), 3 I at 3.21 Å and 1 Gd at 3.57 Å", "Rh": "3 Rh at 2.47 Å and 6 Gd (3 at 3.02 and 3 at 3.07 Å)", "I": "3 Gd at 3.21 Å [IGd₃ trigonal pyramid]"}, "lowest_mixture_of_other_formulas": [{"formula": "GdI2", "space_group": "R3m", "share_of_atoms": 0.5, "formation_energy_eV_per_atom": -1.533, "structure_is_from": "Alexandria"}, {"formula": "GdRh2", "space_group": "Fd-3m", "share_of_atoms": 0.5, "formation_energy_eV_per_atom": -0.735, "structure_is_from": "the Materials Project"}], "energy_above_that_mixture_meV_per_atom": 10}, "structure": {"cell": {"a": 4.27, "c": 11.072}, "sites": [["Gd", "2c", 0, 0, 0.1611], ["Rh", "2d", "1/3", "2/3", 0.0036], ["I", "2d", "1/3", "2/3", 0.6534]], "relaxed_in": "r²SCAN+rVV10", "before_relaxation": {"source": "a calculated one from the Alexandria database", "space_group": "P-3m1", "cell": {"a": 4.31, "c": 11.559}, "sites": [["Gd", "2c", 0, 0, 0.1562], ["Rh", "2d", "1/3", "2/3", 0.0036], ["I", "2d", "1/3", "2/3", 0.6646]]}}, "notes_on_the_results": {"notes": ["The states at the Fermi level are averaged over about 0.1 eV. Its bands overlap so little that this average may be what gives it most of them, so they and the Sommerfeld coefficient are only rough.", "Through its 3 I, Gd shares corners with 6 Gd (Gd–I–Gd 83°). That count leaves out Rh.", "The strongest bonds, judged by their lengths, form layers, and the shortest contact between those is I–I at 4.20 Å.", "The formation energy is relative to ferromagnetic hcp Gd, fcc Rh and solid I₂.", "The magnetic order is undecided, since the lowest states are too close to rank with confidence.", "It has no gap, as the valence and conduction bands overlap, by at least 0.20 eV.", "With spin–orbit coupling it has no gap, as the valence and conduction bands overlap by at least 0.19 eV. Without it there is none, as they overlap by at least 0.20 eV. The two overlaps come from different k-points, so a change in them needn't all be the coupling's.", "r²SCAN+rVV10 can choose the wrong magnetic order in a metal."]}, "run_times": {"relaxation_and_ground_state": ["The learned potential PET-OMat, first guess at the structure, which DFT may not use (6 atoms): 11 s on 4 vCPUs (AMD EPYC).", "r²SCAN+rVV10 single point, 9 runs (6 atoms, spin-polarised): from 14 s (54 k-points) to 45 s (243 k-points, light settings) on 4 vCPUs (Intel Xeon), summing to 3.6 min.", "r²SCAN+rVV10 single point, 12 runs (12 atoms, spin-polarised, light settings): from 8 s (162 k-points) to 31 s (200 k-points) on 16 vCPUs (Intel Xeon), summing to 3.8 min.", "r²SCAN+rVV10 relaxation, 3 runs (spin-polarised): from 12 s (6 atoms, 243 k-points, 6 steps) to 58 s (12 atoms, 288 k-points, 3 steps) on 16 vCPUs (Intel Xeon), summing to 1.9 min.", "r²SCAN+rVV10 single point with band energies, 3 runs (12 atoms, 288 k-points, spin-polarised): from 61 s (bands at 11 k-points) to 2.7 min (bands at 34 k-points) on 16 vCPUs (Intel Xeon), summing to 5.3 min.", "r²SCAN+rVV10 single point with density of states (12 atoms, 72 k-points, 576-point k-mesh for the density of states, spin-polarised): 43 s on 16 vCPUs (Intel Xeon).", "r²SCAN+rVV10+SOC single point with density of states (12 atoms, 72 k-points, 576-point k-mesh for the density of states): 3.0 min on 16 vCPUs (Intel Xeon).", "r²SCAN+rVV10+SOC single point with band energies (12 atoms, 72 k-points, bands at 15 k-points): 1.7 min on 16 vCPUs (Intel Xeon).", "Together these used 4.6 vCPU-hours."]}}